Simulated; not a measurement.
{"material": "amorphous Ti₀.₈Ca₀.₂O₁.₈ on Si", "family": "amorphous insulators on silicon, germanium and other cubic channels", "design": {"channel": "Si", "host": "Ti", "guest": "Ca", "share": 0.2, "nitrogen": 0}, "what": "one periodic stack of amorphous Ti₀.₈Ca₀.₂O₁.₈ and Si(001), with two interfaces", "formula": "Ca8Ti32O88Si88", "method": "A stack is periodic, with two abrupt interfaces on Si(001), and has no native oxide, interlayer, hydrogen or fixed charge. The insulator has just enough extra anions to take the electrons of the faces' cut bonds. The insulator was melted and quenched between the faces by the learned potential PET-MAD, with every mass set to 25 u, under restraints that keep the channel whole, its back bonds free of anions, the anions apart and the film unpolarised. Then r²SCAN relaxed it for up to about eight steps at one k-point, with the channel's inner planes held, and lined up the two sides by the potentials at their atoms. The insulator's edges are medians over 6 cells of the glass alone, which PET-MAD quenched and r²SCAN relaxed. They are from PBE0 with 1/ε∞ of exact exchange, in one snapshot of PET-MAD's zero-point and 300 K vibrations. The channel's edges are HSE06's at r²SCAN's lattice, with the valence edge raised as spin–orbit coupling raises r²SCAN's. The code is our DFT code, but for the channel's lattice and spin–orbit shift and the glass's ε∞, which are VASP's.", "check_against_measurements": {"summary": "This method failed its check, against internal photoemission from one group on 12 channels and photoemission from seven groups on silicon. Between channels, a change in the insulator's conduction edge over the channel's valence edge was 0.68 eV off (root mean square), where 0.5 was allowed and predicting no change gives 0.70. A change of insulator was 0.69 eV off for electrons, against 0.64, and 0.87 for holes, against 0.92. Without silica, both were about twice as far off as predicting no change. Against internal photoemission, the conduction edges of insulators other than silica lay 0.5 eV too low on silicon, on average, and 0.5 eV too high on germanium. Barriers for holes were 0.7 eV too high on average, and Al₂O₃'s and HfO₂'s on silicon 0.9 to 2.3 eV too high. Nine of the alloy channels weren't compared, SiGe among them. The channel's gap, which the barrier for electrons subtracts, is unchecked, as are the density, the permittivity and the bonds.", "properties": {}}, "caveats": ["The potential feels no long-range field, and it sets where the ions near the interface end up, and so the interface's dipole. Melting eight pairs again in r²SCAN moved their mean barriers by up to 0.7 eV, and the standard errors leave that out.", "A stack has a gap if r²SCAN gives it over 0.3 eV at its one k-point. The others are averaged in, and the mean is unsound if they are the majority.", "By our own rule, a cell is partly crystallised if its cations' strongest Bragg peak is over half a perfect crystal's. Glassy ones have 0.15 to 0.4 of it, and some lie between.", "The hybrid's gaps of these glasses can miss those of real films by about 2 eV either way. Silica's is 9.9 eV against a measured 8.9 (Afanas'ev and Stesmans, 2000)."], "against_photoemission": "This very pair wasn't compared. In the check's TiO₂ on Si, the barrier for holes is 1.13 eV above one group's measured value. This design may miss by another amount.", "this_stack": {"electron_barrier_ev": 0.197, "hole_barrier_ev": 3.61, "r2scan_gap_at_one_k_point_ev": 0.361}, "mean_of_all_stacks": {"electron_barrier_ev": 0.418, "hole_barrier_ev": 3.389, "percent_with_a_gap": 70.0}, "partly_crystallised": false, "strongest_bragg_peak_of_the_cations": 0.308, "mean_atom_of_the_channel_faces": {"bonds_to_insulator_anions": 2.0, "bonds_to_insulator_cations": 0.0, "bonds_along_the_face": 0.0, "share_with_under_four_bonds": 0.0}, "largest_force_left_ev_angstrom": 0.148, "quench_ps": 14.7, "structure_from_learned_potential": {"lattice_angstrom": [[10.88, 0.0, 0.0], [0.0, 10.88, 0.0], [0.0, 0.0, 30.51]], "sites_fractional": [["Si", 0.031, 0.0173, 0.4396], ["Si", 0.2305, 0.2307, 0.4479], ["Si", 0.0375, 0.512, 0.4466], ["Si", 0.2384, 0.7248, 0.4505], ["Si", 0.5289, 0.0255, 0.4448], ["Si", 0.7404, 0.2259, 0.4482], ["Si", 0.5334, 0.503, 0.4543], ["Si", 0.7376, 0.7151, 0.4483], ["Si", 0.1337, 0.3714, 0.3996], ["Si", 0.3789, 0.1287, 0.4025], ["Si", 0.1393, 0.8683, 0.401], ["Si", 0.3845, 0.6145, 0.4076], ["Si", 0.6346, 0.3727, 0.4038], ["Si", 0.8804, 0.1249, 0.4006], ["Si", 0.6331, 0.8701, 0.4046], ["Si", 0.8836, 0.6166, 0.4034], ["Si", 0.0002, 0.2537, 0.3561], ["Si", 0.257, 0.0008, 0.3569], ["Si", 0.0012, 0.7504, 0.3579], ["Si", 0.2572, 0.5016, 0.3577], ["Si", 0.5023, 0.2545, 0.3578], ["Si", 0.7518, 0.9978, 0.3576], ["Si", 0.4999, 0.7486, 0.3598], ["Si", 0.7543, 0.4987, 0.3575], ["Si", 0.125, 0.125, 0.312], ["Si", 0.375, 0.375, 0.312], ["Si", 0.125, 0.625, 0.312], ["Si", 0.375, 0.875, 0.312], ["Si", 0.625, 0.125, 0.312], ["Si", 0.875, 0.375, 0.312], ["Si", 0.625, 0.625, 0.312], ["Si", 0.875, 0.875, 0.312], ["Si", 0.0, 0.0, 0.2674], ["Si", 0.25, 0.25, 0.2674], ["Si", 0.0, 0.5, 0.2674], ["Si", 0.25, 0.75, 0.2674], ["Si", 0.5, 0.0, 0.2674], ["Si", 0.75, 0.25, 0.2674], ["Si", 0.5, 0.5, 0.2674], ["Si", 0.75, 0.75, 0.2674], ["Si", 0.125, 0.375, 0.2229], ["Si", 0.375, 0.125, 0.2229], ["Si", 0.125, 0.875, 0.2229], ["Si", 0.375, 0.625, 0.2229], ["Si", 0.625, 0.375, 0.2229], ["Si", 0.875, 0.125, 0.2229], ["Si", 0.625, 0.875, 0.2229], ["Si", 0.875, 0.625, 0.2229], ["Si", 0.0, 0.25, 0.1783], ["Si", 0.25, 0.0, 0.1783], ["Si", 0.0, 0.75, 0.1783], ["Si", 0.25, 0.5, 0.1783], ["Si", 0.5, 0.25, 0.1783], ["Si", 0.75, 0.0, 0.1783], ["Si", 0.5, 0.75, 0.1783], ["Si", 0.75, 0.5, 0.1783], ["Si", 0.125, 0.125, 0.1337], ["Si", 0.375, 0.375, 0.1337], ["Si", 0.125, 0.625, 0.1337], ["Si", 0.375, 0.875, 0.1337], ["Si", 0.625, 0.125, 0.1337], ["Si", 0.875, 0.375, 0.1337], ["Si", 0.625, 0.625, 0.1337], ["Si", 0.875, 0.875, 0.1337], ["Si", 0.9926, 0.0041, 0.0878], ["Si", 0.2498, 0.2505, 0.0881], ["Si", 0.9944, 0.5025, 0.0896], ["Si", 0.2482, 0.7546, 0.0878], ["Si", 0.4929, 0.0022, 0.0891], ["Si", 0.7499, 0.2507, 0.088], ["Si", 0.4918, 0.5056, 0.0888], ["Si", 0.7507, 0.7519, 0.0893], ["Si", 0.1198, 0.3787, 0.0462], ["Si", 0.3652, 0.1182, 0.0412], ["Si", 0.1159, 0.8769, 0.0444], ["Si", 0.3698, 0.631, 0.0409], ["Si", 0.6165, 0.3763, 0.0471], ["Si", 0.869, 0.1261, 0.0395], ["Si", 0.6219, 0.8779, 0.0471], ["Si", 0.8692, 0.6238, 0.0437], ["Si", 0.0172, 0.2409, 0.999], ["Si", 0.2095, 0.0174, 0.9956], ["Si", 0.0099, 0.7352, 0.0], ["Si", 0.2152, 0.5254, 0.0007], ["Si", 0.5114, 0.2344, 0.0028], ["Si", 0.7107, 0.0211, 0.9983], ["Si", 0.5244, 0.737, 0.0001], ["Si", 0.7181, 0.5168, 0.002], ["Ti", 0.2259, 0.5865, 0.6559], ["O", 0.6114, 0.5052, 0.8046], ["O", 0.1397, 0.9199, 0.6132], ["Ti", 0.2441, 0.9369, 0.7538], ["O", 0.946, 0.5593, 0.6857], ["O", 0.7905, 0.276, 0.4959], ["O", 0.4148, 0.646, 0.7237], ["O", 0.4652, 0.9738, 0.4891], ["O", 0.9157, 0.3532, 0.6527], ["Ti", 0.8226, 0.0101, 0.5991], ["O", 0.1116, 0.9024, 0.785], ["O", 0.6565, 0.0025, 0.6242], ["Ti", 0.2648, 0.1626, 0.8351], ["Ti", 0.5339, 0.5334, 0.746], ["Ti", 0.933, 0.3242, 0.5288], ["Ti", 0.4919, 0.3965, 0.8322], ["O", 0.9609, 0.5815, 0.9148], ["O", 0.6026, 0.7303, 0.6335], ["O", 0.3753, 0.5025, 0.7868], ["Ca", 0.3358, 0.2684, 0.7442], ["Ti", 0.9267, 0.0645, 0.8368], ["O", 0.6174, 0.1361, 0.989], ["Ti", 0.3697, 0.903, 0.5295], ["O", 0.8788, 0.9319, 0.803], ["O", 0.5636, 0.8875, 0.787], ["O", 0.6323, 0.6802, 0.7455], ["O", 0.6272, 0.6211, 0.4659], ["O", 0.9218, 0.1993, 0.8032], ["O", 0.8856, 0.8748, 0.6417], ["O", 0.3984, 0.2556, 0.8181], ["O", 0.0117, 0.7631, 0.5565], ["O", 0.5338, 0.5359, 0.5846], ["O", 0.3431, 0.7148, 0.6379], ["Ti", 0.3433, 0.3562, 0.9209], ["O", 0.6742, 0.1365, 0.7967], ["O", 0.1335, 0.6205, 0.4633], ["O", 0.5346, 0.358, 0.7424], ["O", 0.8976, 0.6944, 0.8365], ["O", 0.8007, 0.7474, 0.4952], ["Ti", 0.9087, 0.8573, 0.5257], ["O", 0.2532, 0.0218, 0.5453], ["O", 0.8016, 0.0939, 0.874], ["O", 0.1199, 0.1357, 0.9879], ["O", 0.2743, 0.2989, 0.4905], ["O", 0.5064, 0.8074, 0.9534], ["O", 0.9681, 0.9989, 0.5631], ["O", 0.1643, 0.9878, 0.6976], ["Ti", 0.0326, 0.2616, 0.76], ["O", 0.9507, 0.7964, 0.9566], ["Ti", 0.8047, 0.2417, 0.6422], ["Ca", 0.7772, 0.3568, 0.8061], ["O", 0.9612, 0.1259, 0.7273], ["Ti", 0.0159, 0.5692, 0.7374], ["O", 0.9956, 0.4337, 0.4894], ["O", 0.6328, 0.1255, 0.4615], ["O", 0.1176, 0.6338, 0.9881], ["O", 0.3061, 0.9788, 0.856], ["O", 0.4843, 0.8496, 0.569], ["Ti", 0.5049, 0.8073, 0.7367], ["O", 0.1206, 0.6519, 0.7864], ["O", 0.9293, 0.1077, 0.6431], ["O", 0.2221, 0.9585, 0.9465], ["Ti", 0.4915, 0.5871, 0.6362], ["Ti", 0.9219, 0.7318, 0.8992], ["O", 0.0602, 0.8279, 0.8759], ["O", 0.7135, 0.2136, 0.6964], ["Ti", 0.5417, 0.8945, 0.6318], ["O", 0.8744, 0.6489, 0.615], ["O", 0.3484, 0.8642, 0.7095], ["Ti", 0.1186, 0.0792, 0.5736], ["Ti", 0.2823, 0.63, 0.7672], ["Ca", 0.6897, 0.7055, 0.8213], ["Ti", 0.0677, 0.122, 0.6811], ["O", 0.2937, 0.7816, 0.4962], ["O", 0.2675, 0.2346, 0.8902], ["O", 0.5074, 0.4346, 0.5], ["O", 0.5844, 0.5056, 0.6831], ["O", 0.4188, 0.4543, 0.8803], ["O", 0.7687, 0.8907, 0.5596], ["O", 0.7457, 0.7668, 0.8953], ["Ti", 0.2493, 0.8652, 0.6558], ["O", 0.0849, 0.0779, 0.8636], ["O", 0.6192, 0.6243, 0.9897], ["O", 0.4353, 0.2273, 0.6751], ["O", 0.1882, 0.5543, 0.7168], ["O", 0.3137, 0.0687, 0.7761], ["O", 0.6572, 0.3319, 0.6295], ["Ti", 0.895, 0.4256, 0.9215], ["O", 0.9636, 0.4192, 0.7616], ["O", 0.1142, 0.5288, 0.6155], ["O", 0.9174, 0.7161, 0.7483], ["O", 0.2527, 0.4567, 0.9553], ["Ca", 0.7756, 0.7054, 0.682], ["O", 0.7848, 0.1733, 0.5836], ["Ti", 0.5814, 0.3167, 0.6835], ["O", 0.1223, 0.7425, 0.6627], ["Ca", 0.6295, 0.3139, 0.5563], ["O", 0.7136, 0.9527, 0.951], ["O", 0.1273, 0.1214, 0.458], ["O", 0.4302, 0.2361, 0.5815], ["Ca", 0.7563, 0.0392, 0.7407], ["O", 0.8564, 0.3851, 0.8697], ["O", 0.5107, 0.7666, 0.8632], ["Ti", 0.9866, 0.7846, 0.7974], ["Ti", 0.6486, 0.1323, 0.8523], ["O", 0.7606, 0.4536, 0.9568], ["O", 0.9785, 0.306, 0.9537], ["O", 0.3421, 0.7929, 0.7878], ["Ti", 0.3646, 0.1567, 0.6256], ["O", 0.0549, 0.2241, 0.5493], ["O", 0.1413, 0.2546, 0.7101], ["O", 0.3877, 0.9842, 0.6341], ["O", 0.6111, 0.2989, 0.8575], ["Ca", 0.3428, 0.4012, 0.5446], ["Ti", 0.1669, 0.9499, 0.8894], ["Ti", 0.0071, 0.7899, 0.6172], ["O", 0.1914, 0.1583, 0.6247], ["Ca", 0.6561, 0.7052, 0.5575], ["O", 0.4546, 0.2915, 0.9579], ["Ti", 0.9487, 0.502, 0.6226], ["Ti", 0.449, 0.8849, 0.8327], ["O", 0.3508, 0.4823, 0.6447], ["Ti", 0.6185, 0.8637, 0.9125], ["O", 0.5915, 0.8927, 0.697], ["O", 0.1633, 0.251, 0.7982], ["O", 0.9637, 0.9427, 0.4784], ["O", 0.8788, 0.4246, 0.5707], ["O", 0.5571, 0.9928, 0.8718]]}, "structure_after_r2scan": {"lattice_angstrom": [[10.88, 0.0, 0.0], [0.0, 10.88, 0.0], [0.0, 0.0, 30.51]], "sites_fractional": [["Si", 0.031, 0.0177, 0.439], ["Si", 0.2291, 0.2321, 0.4469], ["Si", 0.0352, 0.5145, 0.4449], ["Si", 0.2364, 0.7247, 0.4478], ["Si", 0.5279, 0.0282, 0.4437], ["Si", 0.7398, 0.2262, 0.4463], ["Si", 0.5337, 0.5018, 0.4525], ["Si", 0.7337, 0.7155, 0.4463], ["Si", 0.1317, 0.3719, 0.3994], ["Si", 0.378, 0.1299, 0.4023], ["Si", 0.1377, 0.8691, 0.4003], ["Si", 0.3835, 0.613, 0.4072], ["Si", 0.6351, 0.3728, 0.4026], ["Si", 0.8801, 0.1236, 0.4003], ["Si", 0.6308, 0.8713, 0.4043], ["Si", 0.881, 0.6172, 0.4028], ["Si", 0.9996, 0.2534, 0.3558], ["Si", 0.2567, 0.0012, 0.3565], ["Si", 0.0005, 0.7504, 0.3574], ["Si", 0.2558, 0.5012, 0.3571], ["Si", 0.5019, 0.2538, 0.3572], ["Si", 0.7509, 0.9977, 0.3571], ["Si", 0.499, 0.7481, 0.3594], ["Si", 0.754, 0.4988, 0.3565], ["Si", 0.125, 0.125, 0.312], ["Si", 0.375, 0.375, 0.312], ["Si", 0.125, 0.625, 0.312], ["Si", 0.375, 0.875, 0.312], ["Si", 0.625, 0.125, 0.312], ["Si", 0.875, 0.375, 0.312], ["Si", 0.625, 0.625, 0.312], ["Si", 0.875, 0.875, 0.312], ["Si", 0.0, 0.0, 0.2674], ["Si", 0.25, 0.25, 0.2674], ["Si", 0.0, 0.5, 0.2674], ["Si", 0.25, 0.75, 0.2674], ["Si", 0.5, 0.0, 0.2674], ["Si", 0.75, 0.25, 0.2674], ["Si", 0.5, 0.5, 0.2674], ["Si", 0.75, 0.75, 0.2674], ["Si", 0.125, 0.375, 0.2229], ["Si", 0.375, 0.125, 0.2229], ["Si", 0.125, 0.875, 0.2229], ["Si", 0.375, 0.625, 0.2229], ["Si", 0.625, 0.375, 0.2229], ["Si", 0.875, 0.125, 0.2229], ["Si", 0.625, 0.875, 0.2229], ["Si", 0.875, 0.625, 0.2229], ["Si", 0.0, 0.25, 0.1783], ["Si", 0.25, 0.0, 0.1783], ["Si", 0.0, 0.75, 0.1783], ["Si", 0.25, 0.5, 0.1783], ["Si", 0.5, 0.25, 0.1783], ["Si", 0.75, 0.0, 0.1783], ["Si", 0.5, 0.75, 0.1783], ["Si", 0.75, 0.5, 0.1783], ["Si", 0.125, 0.125, 0.1337], ["Si", 0.375, 0.375, 0.1337], ["Si", 0.125, 0.625, 0.1337], ["Si", 0.375, 0.875, 0.1337], ["Si", 0.625, 0.125, 0.1337], ["Si", 0.875, 0.375, 0.1337], ["Si", 0.625, 0.625, 0.1337], ["Si", 0.875, 0.875, 0.1337], ["Si", 0.9931, 0.004, 0.0879], ["Si", 0.2502, 0.25, 0.0883], ["Si", 0.9953, 0.502, 0.0897], ["Si", 0.2487, 0.7543, 0.0878], ["Si", 0.4933, 0.002, 0.089], ["Si", 0.7495, 0.2508, 0.0881], ["Si", 0.4926, 0.5055, 0.0886], ["Si", 0.7511, 0.7515, 0.0893], ["Si", 0.1218, 0.3786, 0.0464], ["Si", 0.3653, 0.1184, 0.0409], ["Si", 0.1165, 0.8769, 0.0441], ["Si", 0.3709, 0.6314, 0.0405], ["Si", 0.6169, 0.3766, 0.0465], ["Si", 0.8696, 0.1269, 0.0397], ["Si", 0.6229, 0.8782, 0.047], ["Si", 0.8697, 0.623, 0.0435], ["Si", 0.0187, 0.2413, 0.0001], ["Si", 0.209, 0.0185, 0.9961], ["Si", 0.0111, 0.7339, 0.0006], ["Si", 0.216, 0.5256, 0.0009], ["Si", 0.512, 0.2339, 0.003], ["Si", 0.7114, 0.0226, 0.9991], ["Si", 0.5264, 0.7379, 0.0004], ["Si", 0.7186, 0.5176, 0.0019], ["Ti", 0.2266, 0.5832, 0.6566], ["O", 0.6144, 0.5014, 0.8016], ["O", 0.1313, 0.9248, 0.6139], ["Ti", 0.24, 0.9392, 0.753], ["O", 0.9481, 0.5545, 0.6864], ["O", 0.7902, 0.2772, 0.4945], ["O", 0.4155, 0.6452, 0.7237], ["O", 0.4626, 0.9794, 0.4888], ["O", 0.9125, 0.3521, 0.6535], ["Ti", 0.8128, 0.0048, 0.5988], ["O", 0.1117, 0.907, 0.7863], ["O", 0.6443, 0.0033, 0.622], ["Ti", 0.2697, 0.1644, 0.8348], ["Ti", 0.5359, 0.5332, 0.7435], ["Ti", 0.932, 0.327, 0.5267], ["Ti", 0.4937, 0.3975, 0.8316], ["O", 0.9623, 0.5823, 0.9134], ["O", 0.6017, 0.7301, 0.629], ["O", 0.3767, 0.507, 0.7881], ["Ca", 0.3356, 0.2633, 0.7418], ["Ti", 0.9303, 0.0639, 0.8363], ["O", 0.6174, 0.1361, 0.9879], ["Ti", 0.3624, 0.9058, 0.5268], ["O", 0.8793, 0.933, 0.8022], ["O", 0.563, 0.8901, 0.7853], ["O", 0.6318, 0.6833, 0.7445], ["O", 0.6228, 0.6233, 0.4658], ["O", 0.9266, 0.199, 0.803], ["O", 0.8743, 0.8755, 0.6418], ["O", 0.4031, 0.2565, 0.8157], ["O", 0.0097, 0.764, 0.5552], ["O", 0.5026, 0.5485, 0.5804], ["O", 0.3395, 0.7119, 0.6371], ["Ti", 0.3466, 0.3592, 0.9209], ["O", 0.6804, 0.1394, 0.7953], ["O", 0.1306, 0.623, 0.4619], ["O", 0.5246, 0.3612, 0.7371], ["O", 0.8956, 0.6958, 0.8362], ["O", 0.7965, 0.7493, 0.4935], ["Ti", 0.904, 0.8568, 0.5242], ["O", 0.2459, 0.0215, 0.5448], ["O", 0.8049, 0.0953, 0.8731], ["O", 0.12, 0.1364, 0.9865], ["O", 0.2699, 0.3013, 0.49], ["O", 0.5092, 0.8088, 0.9529], ["O", 0.9599, 0.994, 0.5646], ["O", 0.1576, 0.9898, 0.6972], ["Ti", 0.0351, 0.2635, 0.7595], ["O", 0.9513, 0.7958, 0.9567], ["Ti", 0.7976, 0.2473, 0.6378], ["Ca", 0.785, 0.3598, 0.8076], ["O", 0.9576, 0.1315, 0.7265], ["Ti", 0.0165, 0.5715, 0.7378], ["O", 0.9939, 0.4393, 0.4891], ["O", 0.6303, 0.1292, 0.4622], ["O", 0.1181, 0.6331, 0.9871], ["O", 0.308, 0.9839, 0.8556], ["O", 0.4735, 0.8504, 0.567], ["Ti", 0.5014, 0.8065, 0.7363], ["O", 0.122, 0.6554, 0.7876], ["O", 0.92, 0.1099, 0.643], ["O", 0.2216, 0.9589, 0.9462], ["Ti", 0.4846, 0.5936, 0.6341], ["Ti", 0.9223, 0.7334, 0.9001], ["O", 0.0599, 0.8295, 0.8749], ["O", 0.7046, 0.218, 0.6909], ["Ti", 0.533, 0.8918, 0.6291], ["O", 0.8872, 0.6477, 0.6163], ["O", 0.3362, 0.8569, 0.7093], ["Ti", 0.1109, 0.0782, 0.5727], ["Ti", 0.2839, 0.6326, 0.7682], ["Ca", 0.6893, 0.7078, 0.8208], ["Ti", 0.0614, 0.1253, 0.6795], ["O", 0.2917, 0.783, 0.494], ["O", 0.2714, 0.2378, 0.8885], ["O", 0.5116, 0.4299, 0.4983], ["O", 0.5908, 0.5113, 0.6807], ["O", 0.4247, 0.4555, 0.8802], ["O", 0.7616, 0.8873, 0.5586], ["O", 0.7464, 0.7694, 0.8947], ["Ti", 0.2395, 0.8656, 0.6557], ["O", 0.0865, 0.0787, 0.8644], ["O", 0.6218, 0.6266, 0.9887], ["O", 0.4307, 0.2259, 0.6714], ["O", 0.1886, 0.5603, 0.7177], ["O", 0.3176, 0.0678, 0.7743], ["O", 0.6504, 0.3368, 0.6235], ["Ti", 0.8959, 0.4262, 0.9226], ["O", 0.967, 0.4207, 0.7626], ["O", 0.122, 0.5135, 0.616], ["O", 0.9189, 0.7151, 0.7485], ["O", 0.2542, 0.4581, 0.9546], ["Ca", 0.7716, 0.699, 0.6794], ["O", 0.7772, 0.1682, 0.5816], ["Ti", 0.5745, 0.3224, 0.678], ["O", 0.1173, 0.7397, 0.6591], ["Ca", 0.6202, 0.2838, 0.5492], ["O", 0.7172, 0.9555, 0.9508], ["O", 0.1263, 0.1223, 0.4575], ["O", 0.4224, 0.2309, 0.5787], ["Ca", 0.7603, 0.0478, 0.738], ["O", 0.8601, 0.3789, 0.8713], ["O", 0.5108, 0.7679, 0.8616], ["Ti", 0.9873, 0.7842, 0.7983], ["Ti", 0.653, 0.1337, 0.8511], ["O", 0.7587, 0.4558, 0.9558], ["O", 0.9798, 0.3098, 0.9552], ["O", 0.3437, 0.7947, 0.7877], ["Ti", 0.357, 0.1537, 0.6232], ["O", 0.0469, 0.2191, 0.5472], ["O", 0.1392, 0.2558, 0.7086], ["O", 0.3779, 0.9805, 0.6335], ["O", 0.614, 0.2994, 0.8562], ["Ca", 0.3449, 0.4081, 0.5416], ["Ti", 0.1677, 0.9504, 0.8894], ["Ti", 0.9981, 0.793, 0.6152], ["O", 0.1843, 0.1607, 0.6233], ["Ca", 0.6331, 0.7098, 0.5496], ["O", 0.456, 0.2909, 0.9573], ["Ti", 0.9559, 0.4962, 0.623], ["Ti", 0.4512, 0.888, 0.832], ["O", 0.3549, 0.4814, 0.6504], ["Ti", 0.6216, 0.8674, 0.9132], ["O", 0.5768, 0.8886, 0.6938], ["O", 0.167, 0.2496, 0.7967], ["O", 0.9643, 0.9458, 0.4792], ["O", 0.8843, 0.4196, 0.5721], ["O", 0.5612, 0.9943, 0.8702]]}, "definitions": "The barrier for holes is the channel's valence edge less the insulator's, and that for electrons is the insulator's conduction edge less the channel's. By our own rule, the glass's valence edge passes over one filled level for every 20 anions, which in oxides usually puts it 0.2 to 0.7 eV under the highest, and with nitrogen can put it further. Its conduction edge passes over up to as many empty levels that are spread over fewer than ten atoms.", "run_times": ["r²SCAN and HSE06 on the channel's crystal in our DFT code (8 atoms): 26 s on 16 vCPUs (Intel Xeon).", "melt, quench and vibrations of the glass with PET-MAD, 6 runs (112 atoms): 832 to 1,968 s each on 4 vCPUs (AMD EPYC, Intel Xeon).", "r²SCAN relaxation of the glass in our DFT code, 6 runs (112 atoms): 443 to 1,408 s each on 16 vCPUs (Intel Xeon).", "levels of the glass in our DFT code, once with HSE06 and twice with dielectric-dependent PBE0, 6 runs (112 atoms): 625 to 1,072 s each on 16 vCPUs (Intel Xeon).", "melt and quench of the insulator on the channel with PET-MAD, 10 runs (216 atoms): 428 to 1,258 s each on 16 vCPUs (AMD EPYC, Intel Xeon).", "r²SCAN relaxation of the stack in our DFT code, 10 runs (216 atoms): 122 to 504 s each on 16 vCPUs (AMD EPYC, Intel Xeon)."]}